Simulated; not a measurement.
{"material": "amorphous SiO₂/largely crystalline HfO₂ with an oxide layer of 75% Ba and 25% Y", "family": "dipole layers between amorphous silica and largely crystalline hafnia", "design": {"dopant": "Ba", "codopant": "Y", "share": 25}, "added_cations_1e14_per_cm2": {"Ba": 5.44, "Y": 1.81}, "method": "Learned potentials made this structure. NEP89 quenched the two films, and PET-MAD relaxed them, and then, with every mass set to 25 u, melted the middle of the stack at 5000 K, held it at 3200 K for 4.5 ps, cooled it to 1400 K in 9 ps and then to 100 K, and relaxed it. r²SCAN at 500 eV (PAW, Γ point, dipole correction) then relaxed it for up to 12 steps, towards 0.12 eV/Å. Atoms tagged 0 stayed where the potentials put them, and those tagged 2 moved as one body. The undoped stacks' and crystalline oxides' values were calculated beforehand in the DFT code, with the same PAW files. A threshold shift is the vacuum step of a blank, which is the same stack with a layer of HfO₂, less this stack's.", "check_against_measurements": "This method missed its check: for six elements, differences between mean shifts were 0.32 V off, where 0.25 was allowed and predicting no change gives 0.44. That supports a large change's direction, and not its size. The other quantities are unchecked. No measured shift was compared for Ba. Measured with Y alone, in other stacks: −0.14 V for 0.1 nm of its oxide, and −0.22 V for 0.7 nm (Zheng et al., IEEE Transactions on Electron Devices, 2022).", "limits": "There is no silicon channel, gate metal or fixed charge, and the layer was put at the interface by hand. The potentials have no explicit long-range electrostatics. PET-MAD's energies favour large dipoles more than r²SCAN's do, so it probably exaggerates differences between layers. The slab's free faces can set its gap. The melt's height is fixed by an assumed volume for each oxide, which the added thickness mostly repeats.", "note": "This is one small glass. Its step scatters from glass to glass by 0.6 to 1.2 V, depending on the layer, so only the mean of many is a prediction. A state's shares are as the DFT code divides it among the atoms, and another division would give other shares.", "zero_of_the_shifts": "The blank only adds HfO₂ to HfO₂, which should shift nothing, yet its vacuum step lies 0.26 ± 0.05 V from that of the stack with no layer, for an unknown cause. So the zero of these shifts is unsure by about that much, and those from the blank were mostly more negative than the measured ones.", "threshold_shift_of_all_cells_V": {"mean": -1.22, "standard_error": 0.086, "cells": 128, "mean_from_the_stack_with_no_layer": -0.955}, "r2SCAN": {"vacuum_step_hafnia_less_silica_eV": -1.273, "slab_gap_eV": 3.38, "highest_filled_state_shares": {"O": 0.89, "Si": 0.01, "Hf": 0.02, "Ba": 0.08, "Y": 0.0}, "lowest_empty_state_shares": {"O": 0.39, "Si": 0.0, "Hf": 0.61, "Ba": 0.0, "Y": 0.0}, "threshold_shift_V": -0.585, "largest_force_left_eV_per_angstrom": 0.144, "dopants": {"Ba": {"effective_coordination_number": 5.13, "oxygen_bond_angstrom": 2.668, "share_of_its_oxygens_on_Si": 0.44, "share_of_its_oxygens_on_Hf": 0.72}, "Y": {"effective_coordination_number": 5.11, "oxygen_bond_angstrom": 2.214, "share_of_its_oxygens_on_Si": 0.4, "share_of_its_oxygens_on_Hf": 0.6}}, "Si_O_Si_bridges": 43, "oxygens_on_one_Si": 10, "O_O_bonds": 0}, "structure_from_the_learned_potentials": {"cell_angstrom": [10.5, 10.5, 30.0], "elements": "O O Si O Si O O O O O Si Si O O O O O O O Si O O Si O O O O O Si O O O O Si O Si O Si O O Si O O O Si O O O Si O Si Si Si Si Si O O O O O O O O O Si Si Si Si O Si O Si Hf O O O Hf Hf O O O O O O Hf Hf O O O O O O O O O O O O O O O Hf Hf O O Hf Hf O O Hf Hf O O O Hf O O Hf Hf Hf O Hf O O O O O Hf O O Hf Hf O Hf O O O O Hf Hf O O Hf Hf Ba O O Ba O Ba Y Ba O O O Ba O O Y Ba O", "tags": "00010011011110000011101100110101000001010110010010111111110011111000000011221221212122212111122122222211211112222122112211212112221121111212111211111111111111111", "positions_angstrom": [[3.497, 2.172, 6.523], [4.709, 10.22, 8.85], [0.591, 2.062, 8.885], [7.356, 2.543, 9.552], [2.102, 1.363, 6.533], [1.678, 7.81, 5.425], [0.798, 1.99, 10.458], [2.309, 2.535, 12.553], [9.574, 1.588, 8.541], [8.729, 0.917, 10.913], [6.783, 3.983, 9.98], [9.136, 5.085, 11.726], [5.489, 3.978, 10.965], [1.025, 2.388, 5.868], [9.637, 4.157, 6.616], [4.038, 8.484, 6.077], [7.383, 0.137, 8.492], [5.687, 0.768, 6.683], [3.835, 6.006, 10.904], [4.958, 5.25, 11.875], [6.223, 6.301, 11.93], [10.448, 8.305, 9.158], [4.658, 1.037, 9.899], [7.892, 4.835, 10.755], [1.365, 6.654, 7.806], [8.922, 6.267, 8.237], [10.023, 6.153, 10.728], [2.391, 7.943, 10.082], [2.509, 8.99, 6.183], [7.414, 2.34, 12.681], [2.26, 10.498, 5.658], [3.157, 1.146, 10.332], [4.19, 7.248, 8.454], [8.236, 1.189, 9.36], [9.948, 6.637, 5.89], [6.011, 10.142, 7.824], [7.526, 5.428, 6.196], [3.932, 7.368, 10.033], [5.747, 3.474, 6.598], [5.229, 8.203, 10.572], [4.978, 2.168, 7.138], [4.437, 7.094, 17.123], [9.136, 5.824, 13.136], [4.911, 2.234, 8.781], [9.001, 5.64, 6.745], [5.268, 2.001, 14.169], [5.216, 6.1, 6.558], [1.629, 1.094, 8.082], [2.027, 1.468, 11.403], [0.963, 3.523, 8.245], [6.65, 7.648, 11.158], [9.326, 7.077, 9.545], [6.121, 1.361, 12.888], [4.523, 1.27, 15.503], [7.089, 8.985, 13.811], [4.376, 4.94, 13.303], [3.159, 0.685, 14.94], [1.663, 0.157, 12.238], [6.573, 4.87, 8.651], [2.074, 9.091, 7.736], [9.66, 3.524, 11.911], [5.507, 1.052, 11.353], [9.812, 1.245, 13.271], [7.261, 8.644, 12.232], [8.965, 2.033, 12.186], [6.244, 4.941, 7.044], [4.938, 7.596, 7.086], [1.471, 7.997, 8.731], [6.199, 8.6, 7.358], [1.042, 6.544, 6.207], [1.518, 5.007, 5.923], [0.704, 3.779, 6.643], [9.914, 9.194, 20.389], [2.962, 5.103, 18.734], [6.343, 6.505, 22.76], [9.843, 3.982, 22.57], [6.5, 3.974, 20.425], [8.093, 5.39, 23.052], [8.089, 9.269, 24.505], [7.93, 10.34, 20.917], [6.343, 3.981, 22.568], [8.022, 5.281, 20.954], [2.843, 6.505, 22.761], [8.496, 7.929, 19.988], [4.592, 5.391, 23.052], [1.091, 0.142, 23.037], [8.096, 6.83, 24.572], [6.3, 5.103, 18.76], [9.842, 1.262, 22.752], [0.984, 1.384, 17.173], [6.282, 7.622, 18.929], [3.154, 2.231, 19.433], [4.595, 4.865, 20.831], [4.59, 9.27, 24.509], [4.593, 6.83, 24.575], [0.755, 3.025, 19.682], [6.34, 9.233, 22.556], [4.591, 4.016, 24.521], [9.843, 6.508, 22.75], [4.59, 1.574, 24.566], [9.843, 9.236, 22.554], [6.343, 7.98, 24.142], [4.598, 6.309, 18.943], [4.656, 10.285, 20.89], [2.843, 9.231, 22.555], [8.036, 6.511, 18.394], [7.857, 1.241, 19.185], [6.18, 8.077, 14.749], [8.347, 2.876, 20.24], [1.092, 5.39, 23.05], [9.843, 7.978, 24.137], [1.093, 4.016, 24.522], [1.092, 1.574, 24.568], [1.118, 5.187, 20.99], [2.843, 7.979, 24.143], [2.842, 1.257, 22.75], [9.662, 5.376, 18.758], [4.627, 1.147, 18.448], [9.843, 2.724, 24.15], [6.342, 2.723, 24.148], [5.918, 2.228, 19.585], [1.271, 1.171, 19.015], [8.091, 4.016, 24.524], [9.775, 0.255, 19.062], [2.841, 3.981, 22.567], [1.102, 8.288, 19.792], [2.99, 10.276, 18.682], [4.591, 0.141, 23.036], [1.088, 6.829, 24.572], [6.342, 1.258, 22.754], [1.425, 1.264, 14.116], [2.674, 4.006, 20.338], [8.092, 1.574, 24.57], [2.806, 9.171, 20.428], [1.208, 0.074, 20.936], [4.438, 2.377, 16.731], [0.977, 3.038, 14.856], [1.091, 9.269, 24.508], [9.828, 4.334, 20.408], [8.092, 0.144, 23.037], [6.28, 10.262, 18.768], [4.209, 7.744, 20.298], [6.314, 9.052, 20.413], [2.842, 2.723, 24.146], [5.734, 4.593, 15.666], [5.143, 0.07, 16.444], [7.805, 1.854, 17.417], [1.632, 4.871, 13.323], [7.898, 7.654, 10.089], [10.253, 9.133, 12.379], [6.088, 8.618, 16.898], [2.147, 8.638, 16.259], [0.645, 6.521, 15.522], [8.606, 8.91, 14.351], [0.75, 9.965, 14.737], [9.237, 0.448, 15.991], [8.286, 8.082, 17.113], [6.584, 0.024, 13.67], [9.074, 6.857, 15.233], [0.921, 4.254, 17.028], [7.88, 5.597, 16.529]]}, "structure_after_r2SCAN": {"cell_angstrom": [10.5, 10.5, 30.0], "elements": "O O Si O Si O O O O O Si Si O O O O O O O Si O O Si O O O O O Si O O O O Si O Si O Si O O Si O O O Si O O O Si O Si Si Si Si Si O O O O O O O O O Si Si Si Si O Si O Si Hf O O O Hf Hf O O O O O O Hf Hf O O O O O O O O O O O O O O O Hf Hf O O Hf Hf O O Hf Hf O O O Hf O O Hf Hf Hf O Hf O O O O O Hf O O Hf Hf O Hf O O O O Hf Hf O O Hf Hf Ba O O Ba O Ba Y Ba O O O Ba O O Y Ba O", "tags": "00010011011110000011101100110101000001010110010010111111110011111000000011221221212122212111122122222211211112222122112211212112221121111212111211111111111111111", "positions_angstrom": [[3.497, 2.172, 6.523], [4.709, 10.22, 8.85], [0.591, 2.062, 8.885], [7.363, 2.546, 9.522], [2.102, 1.363, 6.533], [1.678, 7.81, 5.425], [0.823, 1.983, 10.449], [2.339, 2.57, 12.542], [9.574, 1.588, 8.541], [8.722, 0.942, 10.916], [6.803, 3.982, 9.966], [9.162, 5.082, 11.656], [5.528, 4.0, 10.962], [1.025, 2.388, 5.868], [9.637, 4.157, 6.616], [4.038, 8.484, 6.077], [7.383, 0.137, 8.492], [5.687, 0.768, 6.683], [3.873, 6.007, 10.933], [5.05, 5.283, 11.885], [6.292, 6.364, 11.872], [10.448, 8.305, 9.158], [4.654, 1.031, 9.887], [7.933, 4.853, 10.676], [1.365, 6.654, 7.806], [8.922, 6.267, 8.237], [10.062, 6.157, 10.694], [2.381, 7.914, 10.083], [2.509, 8.99, 6.183], [7.384, 2.489, 12.585], [2.26, 10.498, 5.658], [3.17, 1.099, 10.373], [4.19, 7.248, 8.454], [8.236, 1.189, 9.36], [9.948, 6.637, 5.89], [6.011, 10.142, 7.824], [7.526, 5.428, 6.196], [3.922, 7.348, 10.029], [5.747, 3.474, 6.598], [5.199, 8.219, 10.516], [4.978, 2.168, 7.138], [4.354, 7.161, 16.788], [9.074, 5.801, 13.061], [4.911, 2.234, 8.781], [9.001, 5.64, 6.745], [5.212, 1.945, 14.033], [5.216, 6.1, 6.558], [1.629, 1.094, 8.082], [2.04, 1.481, 11.431], [0.963, 3.523, 8.245], [6.641, 7.706, 11.062], [9.342, 7.078, 9.531], [6.161, 1.414, 12.795], [4.408, 1.268, 15.346], [7.032, 9.077, 13.603], [4.521, 4.944, 13.319], [3.046, 0.721, 14.77], [1.609, 0.207, 12.277], [6.573, 4.87, 8.651], [2.074, 9.091, 7.736], [9.691, 3.533, 11.808], [5.562, 1.039, 11.292], [9.728, 1.332, 13.278], [7.15, 8.87, 12.009], [8.939, 2.106, 12.15], [6.244, 4.941, 7.044], [4.938, 7.596, 7.086], [1.471, 7.997, 8.731], [6.199, 8.6, 7.358], [1.042, 6.544, 6.207], [1.518, 5.007, 5.923], [0.704, 3.779, 6.643], [9.863, 9.364, 19.985], [2.92, 5.03, 18.308], [6.293, 6.603, 22.341], [9.793, 4.08, 22.151], [6.442, 4.044, 20.024], [8.043, 5.487, 22.633], [8.039, 9.366, 24.087], [7.95, 10.542, 20.52], [6.293, 4.078, 22.149], [7.95, 5.393, 20.512], [2.793, 6.602, 22.342], [8.356, 8.117, 19.705], [4.542, 5.488, 22.633], [1.041, 0.24, 22.619], [8.046, 6.928, 24.153], [6.258, 5.121, 18.325], [9.792, 1.359, 22.333], [0.97, 1.487, 16.65], [6.15, 7.635, 18.707], [3.067, 2.197, 19.159], [4.545, 4.913, 20.422], [4.54, 9.367, 24.09], [4.543, 6.927, 24.156], [0.68, 3.111, 19.207], [6.29, 9.33, 22.137], [4.541, 4.114, 24.102], [9.793, 6.605, 22.331], [4.54, 1.672, 24.147], [9.793, 9.333, 22.135], [6.293, 8.077, 23.723], [4.478, 6.307, 18.542], [4.599, 10.323, 20.338], [2.793, 9.328, 22.136], [7.972, 6.532, 18.15], [7.814, 1.407, 18.734], [5.946, 8.308, 14.444], [8.307, 2.999, 19.819], [1.041, 5.488, 22.632], [9.793, 8.075, 23.718], [1.043, 4.114, 24.104], [1.042, 1.671, 24.15], [1.102, 5.231, 20.593], [2.793, 8.076, 23.724], [2.792, 1.354, 22.331], [9.729, 5.651, 18.53], [4.55, 1.054, 18.276], [9.792, 2.821, 23.731], [6.292, 2.82, 23.729], [5.89, 2.266, 19.241], [1.196, 1.256, 18.515], [8.041, 4.113, 24.105], [9.715, 0.364, 18.564], [2.791, 4.078, 22.148], [0.942, 8.375, 19.382], [2.821, 10.301, 18.256], [4.541, 0.238, 22.617], [1.038, 6.926, 24.153], [6.292, 1.355, 22.335], [1.263, 1.413, 14.164], [2.623, 4.019, 19.943], [8.042, 1.671, 24.151], [2.681, 9.208, 20.004], [1.089, 0.182, 20.508], [4.374, 2.352, 16.574], [0.865, 3.297, 14.591], [1.041, 9.366, 24.089], [9.809, 4.422, 20.023], [8.042, 0.241, 22.618], [6.395, 10.319, 18.363], [3.787, 7.633, 19.819], [6.466, 9.146, 20.017], [2.792, 2.82, 23.727], [6.254, 4.078, 15.614], [4.997, 0.033, 16.251], [7.755, 2.12, 16.981], [1.822, 4.99, 13.104], [7.924, 7.672, 10.047], [10.194, 9.257, 12.238], [5.978, 8.608, 16.6], [2.27, 8.712, 15.845], [0.756, 6.648, 15.155], [8.517, 8.773, 14.129], [0.573, 10.013, 14.638], [9.058, 0.225, 15.812], [8.153, 8.081, 16.847], [6.858, 0.197, 13.612], [9.164, 6.859, 15.023], [0.808, 4.456, 16.705], [8.148, 5.526, 16.365]]}, "run_times": ["melt and quench of 2 cells with the learned potential PET-MAD, 64 runs (161 atoms): 1,936 to 6,638 s each on 4 vCPUs (AMD EPYC, Intel Xeon).", "r²SCAN relaxation, 128 runs (161 atoms): 107 to 960 s each on 16 vCPUs (AMD EPYC, Intel Xeon).", "HSE06 single point, 4 runs (161 atoms): 423 to 945 s each on 16 vCPUs (AMD EPYC, Intel Xeon)."]}